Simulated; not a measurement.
{"formula": "Li2RhOsO6", "space_group": "R3", "property": "magnetic ground state among collinear orders", "method": {"name": "r²SCAN", "program": "dft", "known_error": "On oxides and halides that come out as metals without a U in our tests, it told rightly whether a magnet has a net moment or is an antiferromagnet in 25 of 44, and gave moments to 32 of 38 that have no magnetic order. Its competing phases and elements may have used any of our builds. Put on one zero, their energies agreed within 0.13 meV per atom in nine of ten, but about one magnetic run in fifty ended in another state."}, "notes": ["The moments are spins alone, and a site's is that within a sphere whose radius is about 0.4 of its atom's shortest bond. That holds only a third to three quarters of a 4d or 5d ion's spin.", "A label such as O1 counts that element's sites, in the structure's order.", "The values with spin–orbit coupling rest on a further run, with no atom moved and the spins started along c. All the others leave it out.", "The polarisation is averaged over about 0.1 eV.", "Without a U, r²SCAN can turn an insulating oxide or halide with moments into a metal.", "The magnetic orders were compared without spin–orbit coupling, which is strong on Os, and can change which is lowest.", "r²SCAN can give a metal moments that are too large, or that the real one lacks, and can choose the wrong order."], "caution": "Some of these results are doubtful; see the notes after them.", "values": {"magnetic_order": "ferromagnetic", "kind_of_order_is_decided_in_this_method": false, "net_moment_μB_per_formula_unit": 0.73, "magnetisation_T": 0.088, "site_moments_μB": {"Os": 0.33, "O1": 0.03}, "spin_polarisation_at_fermi_level_percent": 43, "with_spin_orbit": {"sizes_of_spin_moments_μB": {"Os": 0.24}, "net_spin_moment_μB_per_formula_unit": 0.55}, "without_it_on_the_same_k_points": {"sizes_of_spin_moments_μB": {"Os": 0.38}, "net_spin_moment_μB_per_formula_unit": 0.86}, "list_of_orders": [{"order": "parallel spins", "energy_meV_per_magnetic_atom": 0}, {"order": "spins opposed in 2/3 of the Os–Os pairs at 5.02 Å and 2/3 at 5.28 Å", "energy_meV_per_magnetic_atom": 0.6}, {"order": "spins opposed in 1/3 of the Os–Os pairs at 5.02 Å and 5/6 at 5.28 Å", "energy_meV_per_magnetic_atom": 6.0}, {"order": "spins opposed in 2/3 of the Os–Os pairs at 5.02 Å and 1/3 at 5.28 Å (0.2 μB on Os)", "energy_meV_per_magnetic_atom": 10.0}]}, "structure": {"cell": {"a": 5.015, "c": 13.256}, "sites": [["Li", "3a", 0, 0, 0], ["Li", "3a", 0, 0, 0.4995], ["Rh", "3a", 0, 0, 0.7109], ["Os", "3a", 0, 0, 0.2107], ["O", "9b", 0.0081, 0.369, 0.9563], ["O", "9b", 0.0396, 0.6898, 0.7934]], "relaxed_in": "r²SCAN", "starting_structure": "a calculated one from the Alexandria database"}, "ground_state": {"method": "r²SCAN", "program": "dft", "energy_above_hull_meV_per_atom": 31}, "notes_on_the_results": {"notes": ["By their coarse meshes of k-points, the list's energies can be several meV off.", "The magnetic order is undecided, since the lowest states are too close to rank with confidence. One of them has opposed spins and no net moment, and the values are for another.", "This is the lowest state found from 12 collinear starts. The list's distances and energies, per Os, are from rougher runs with fewer k-points, on the structure relaxed from parallel spins. With the two compared states relaxed and with the full k-points, the best other state lies 0.4 meV per Os higher. The list leaves out the state without moments, which lies at +20.", "Spin–orbit coupling takes the ground state's density of states at the Fermi level from 0.30 to 0.36 per eV per atom."]}}